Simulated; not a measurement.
{"formula": "SrZn5", "space_group": "Pnma", "property": "Bader charges", "method": {"name": "r²SCAN, with Bader's analysis of the density", "program": "our DFT code", "known_error": "In our tests on over 100 crystals, our DFT code's and VASP's mean charges of an element differed by 0.01 e in the median, and by about 0.3 e at most, in perchlorates, where our DFT code's match a calculation with all the electrons."}, "notes": ["Sites are numbered by element in the order of the structure's list, and are given only where an element's atoms differ by 0.05 e or more.", "A Bader charge is not an oxidation state: in a salt it's usually smaller, and in an alloy it also counts how the atoms share the space.", "Our own script averages the atoms' charges, and gives any maximum of the density on a bond between two like atoms of a non-metal or metalloid to those atoms.", "Electrons between the atoms, as in an electride, count as an atom's unless the density has a maximum there."], "values": {"mean_charges_e": {"Sr": 1.35, "Zn": -0.27}, "charges_of_unlike_sites_e": {"Zn1": -0.28, "Zn2": -0.35, "Zn3": -0.33, "Zn4": -0.19}, "mean_basin_volumes_Å3": {"Sr": 20.4, "Zn": 18.4}}, "structure": {"cell": {"a": 12.963, "b": 5.213, "c": 6.65}, "sites": [["Sr", "4c", 0.089, 0.25, 0.1407], ["Zn", "4c", 0.2877, 0.25, 0.8323], ["Zn", "4c", 0.2923, 0.25, 0.4495], ["Zn", "4c", 0.48, 0.25, 0.9071], ["Zn", "8d", 0.1446, -0.0002, 0.648]], "relaxed_in": "r²SCAN", "starting_structure": "a measured one from the Crystallography Open Database"}, "ground_state": {"method": "r²SCAN", "program": "our DFT code", "energy_above_hull_meV_per_atom": 0, "magnetic_order": "none"}, "run_times": {"this_property": ["Our DFT code, r²SCAN single point with Bader charges (24 atoms, 210 k-points): 27 s on 16 vCPUs (AMD EPYC)."]}}